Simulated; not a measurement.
{"formula": "Nb2CTeS", "space_group": "P3m1", "property": "electron–phonon coupling and superconductivity", "method": {"name": "Harmonic phonons and their coupling to the electrons by linear response in PBEsol, with spin–orbit coupling, and then the isotropic Eliashberg equations, with an assumed μ* of 0.13, the conventional value (arXiv:cond-mat/9604124), which we take at the phonons' root mean square energy", "program": "dft", "known_error": "In our tests on 11 heavy superconductors it gave 0.4 to 3.4 times the measured transition temperatures, and typically 0.8 times."}, "notes": ["The mesh of phonons stands for a supercell 15 Å wide. The electrons' smearing of 0.4 eV, with which the phonons were calculated, can hide a weak charge-density wave. For the sums over the Fermi surface, the phonons and their coupling were interpolated onto a much denser mesh.", "A transition temperature of zero means that none was found down to 0.1 K.", "It's in PBEsol since we don't run r²SCAN's linear response with spin–orbit coupling."], "caution": "Some of these results are doubtful; see the notes after them.", "values": {"electron_phonon_coupling_lambda": 0.21, "lambda_by_the_element_that_moves": {"Nb": 0.13, "C": 0.01, "Te": 0.04, "S": 0.02}, "three_lowest_branches_share_of_lambda_percent": 18, "most_strongly_coupled_share_of_the_zone_that_gives_half_of_lambda_percent": 15, "superconducting_temperature_K": 0.0, "superconducting_temperature_at_other_mu_star_K": {"0.10": 0, "0.16": 0}, "superconducting_temperature_anisotropic_K": 0.0, "sommerfeld_coefficient_with_phonon_enhancement_mJ_per_K2_per_mol_of_formula_units": 2.4, "states_of_both_spins_at_fermi_level_per_eV_per_atom": 0.16, "plasma_energy_eV": 1.5, "root_mean_square_fermi_speed_1e6_m_per_s": 0.31, "coupling_weighted_logarithmic_mean_phonon_energy_meV": 21, "coupling_weighted_root_mean_square_phonon_energy_meV": 28, "lambda_times_mean_square_phonon_energy_meV2": 160, "phonon_energy_below_which_half_of_lambda_lies_meV": 22, "highest_phonon_energy_meV": 77}, "structure": {"cell": {"a": 3.339, "c": 9.181}, "sites": [["Nb", "1a", 0, 0, 0], ["Nb", "1b", "1/3", "2/3", 0.2499], ["C", "1c", "2/3", "1/3", 0.1303], ["Te", "1a", 0, 0, 0.4785], ["S", "1b", "1/3", "2/3", 0.8269]], "relaxed_in": "r²SCAN+rVV10", "starting_structure": "a calculated one from the Open Quantum Materials Database"}, "ground_state": {"method": "r²SCAN+rVV10", "program": "dft", "energy_above_hull_meV_per_atom": 5, "magnetic_order": "none"}, "notes_on_the_results": {"notes": ["The values aren't for the structure given, but for the one to which it relaxes again in PBEsol without dispersion forces or spin–orbit coupling, where its volume is 3.0% smaller.", "The density of states is averaged over much less than 0.1 eV, and a mean over that range differs from it.", "With an eighth of the points on the mesh for the Fermi surface, λ comes out 1% lower. The full mesh's density of states is within 3% of the converged one. The phonons' own mesh wasn't refined. At q = (0, 0, 0.5) and q = (0.5, 0, 0.5) in the reciprocal axes of the cell that is given, where a distortion would double the primitive cell, the phonons are merely interpolated, so an instability there could be missed."]}, "run_times": {"this_property": ["PBEsol single point (5 atoms, 144 k-points): 5 s on 4 vCPUs (Intel Xeon).", "PBEsol relaxation, 2 runs (5 atoms): 15 s (484 k-points, 7 steps) and 24 s (1,125 k-points, 5 steps) on 4 vCPUs (Intel Xeon).", "PBEsol+SOC DFPT electron–phonon coupling with its ground state, Boltzmann resistivity and Eliashberg equations (5 atoms, 288 k-points, 36-point q-mesh, 7,776-point fine k- and q-mesh): 91 min on 60 vCPUs (Intel Xeon).", "Together these used 91 vCPU-hours."]}}